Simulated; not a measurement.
{"formula": "Cr(BF4)F", "space_group": "C2/c", "property": "electric field gradients and quadrupole couplings", "method": {"name": "r²SCAN+U (U = 1 eV on Cr)", "program": "dft", "known_error": "In our tests on 74 crystals, none a known magnet or with a U, 83 quadrupole couplings lay typically 10% from the measured ones, but small ones can be far off, and in four salts with nearly degenerate d orbitals Fe's Mössbauer splittings were mostly 1.6 to 3 times too large."}, "notes": ["The gradients are for atoms at rest. Vzz is the tensor's principal value of largest size. A coupling is the size of eQVzz/h, for the isotope's tabulated quadrupole moment Q (Stone, IAEA, INDC(NDS)-0833, 2021). A site's number counts its element's sites in the structure's order.", "The gradients are those of the magnetic state, whose order, uneven filling of the orbitals or slight distortion can give a site a gradient or an asymmetry that the structure's symmetry forbids. Where it makes a site's atoms differ, the largest is given. An NQR line leaves out the hyperfine field of that order, which would split it.", "The remaining notes are on the crystal's structure and ground state.", "In our tests on five chlorides and bromides, the gap in r²SCAN with a U was up to 1.5 eV too narrow. We have tested no fluoride, whose gap may be several eV too narrow.", "r²SCAN+U can choose the wrong magnetic order, or give one to a crystal that really has none."], "caution": "Some of these results are doubtful; see the notes after them.", "values": {"sites": {"Cr": {"Vzz_1e21_V_per_m2": -4.6, "asymmetry": 0.36, "isotope": "53Cr", "quadrupole_coupling_size_MHz": 16.7, "highest_NQR_line_MHz": 8.52}, "B": {"Vzz_1e21_V_per_m2": 0.41, "asymmetry": 0.98, "isotope": "11B", "quadrupole_coupling_size_MHz": 0.4, "highest_NQR_line_MHz": 0.23}, "F1": {"Vzz_1e21_V_per_m2": 9.05, "asymmetry": 0.34}, "F2": {"Vzz_1e21_V_per_m2": 15.5, "asymmetry": 0.22}, "F3": {"Vzz_1e21_V_per_m2": 15.5, "asymmetry": 0.08}}}, "structure": {"cell": {"a": 7.384, "b": 8.145, "c": 7.166, "beta": 117.02}, "sites": [["Cr", "4a", 0, 0, 0], ["B", "4e", 0, 0.3331, 0.25], ["F", "4e", 0, 0.9099, 0.25], ["F", "8f", 0.0798, 0.23, 0.1448], ["F", "8f", 0.1552, 0.4279, 0.3953]], "relaxed_in": "r²SCAN+U (U = 1 eV on Cr)", "starting_structure": "a calculated one from the Alexandria database"}, "ground_state": {"method": "r²SCAN+U", "program": "dft", "energy_above_hull_meV_per_atom": 0, "magnetic_order": "ferromagnetic", "kind_of_order_is_decided_in_this_method": false}, "notes_on_the_results": {"notes": ["By Löwdin's projections, B's p orbital along the axis of Vzz holds 0.49 electrons, and the two across it 0.51 each on average. These counts move charge from anions to cations, so they compare only between sites with like neighbours, and to about 0.03 electron. In our tests an imbalance of under 0.2 electron followed the gradient poorly.", "Where the asymmetry is near 1, Vzz's sign and axis say little.", "The remaining notes are on the crystal's structure and ground state.", "The lowest calculated mixture of competing phases rests on the fitted energy of Cr, with which that metal's compounds are usually off by 0.1 eV for each of its atoms, and seldom by over 0.3. Alloys and other metal-rich compounds of Cr are left out in r²SCAN+U, and one of them might lower the mixture.", "The magnetic order is undecided, since the lowest states are too close to rank with confidence.", "The gap depends on the order: in r²SCAN+U and on the same k-points, another state, with opposed spins and no net moment, has a gap that is 0.07 eV wider.", "The electrons with a U may settle in several states, and this is the lowest that a search found in this cell."]}, "run_times": {"this_property": ["r²SCAN+U single point with electric field gradients (14 atoms, 288 k-points, spin-polarised): 30 s on 16 vCPUs (AMD EPYC).", "r²SCAN+U single point (14 atoms, 288 k-points, spin-polarised): 28 s on 16 vCPUs (AMD EPYC).", "Together these used 15 vCPU-minutes."]}}